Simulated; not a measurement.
{"formula": "K2AgSbS4", "space_group": "Pnn2", "property": "point defect", "of": {"defect": "interstitial H"}, "method": {"name": "HSE06 supercell at one k-point, with the atoms held where r²SCAN+rVV10 left them after a search in PBEsol, and corrected for its size", "program": "VASP 6.6.1, with our DFT code for the band gap and the permittivities, and pydefect 0.10.1 for the correction"}, "notes": ["Charges from +1 to −1 were calculated, in a supercell of 64 atoms whose images lie 12.9 Å apart. There, at one mean-value k-point, away from Γ, VASP relaxed twelve defect structures with PBEsol, and then, with r²SCAN+rVV10, the best at each charge that the defect held. A relaxation stops, often at its first step in the second functional, once it is predicted to gain under 4 meV more in the first or 8 meV in the second, and that gain is counted. One that runs out of steps may have up to 50 meV left. The size correction (after Kumagai and Oba) uses a static permittivity of 8.4 to 8.9 by axis.", "VASP then ran HSE06 on four of the defect's structures and on the perfect cell, with the atoms held. Those are the states that were stable in r²SCAN or might become so, and the hybrid hasn't tested any other charge. The valence-band top is the perfect cell's highest level, moved by r²SCAN's step from its k-point to the true top, and the gap of 2.2 eV is HSE06's by our DFT code. These values leave out spin–orbit coupling, which hardly changes the ground state's gap.", "Only its likeliest places were calculated, so a lower one may have been missed. Only the nearest neighbours are listed, so longer bonds may be left out.", "The remaining notes are on the crystal's structure and ground state.", "r²SCAN+rVV10 puts Cu's and Ag's filled d levels too high, so such a compound's gap is typically 0.6 to 1.1 eV too narrow, and can close."], "values": {"host_band_gap_eV": 2.2, "stable_charges": [1, -1], "transition_levels": [{"charges": "+1/-1", "above_valence_band_eV": 1.02, "below_conduction_band_eV": 1.18}]}, "structure": {"cell": {"a": 10.212, "b": 10.494, "c": 7.852}, "sites": [["K", "2a", 0, 0, 0], ["K", "2b", 0, 0.5, 0.3376], ["K", "4c", 0.2548, 0.2291, 0.4994], ["Ag", "2a", 0, 0, 0.5125], ["Ag", "2b", 0, 0.5, 0.7968], ["Sb", "4c", 0.2281, 0.7742, 0.5001], ["S", "4c", 0.0449, 0.7974, 0.3196], ["S", "4c", 0.075, 0.2783, 0.8438], ["S", "4c", 0.2145, 0.9486, 0.6881], ["S", "4c", 0.2182, 0.577, 0.64]], "relaxed_in": "r²SCAN+rVV10", "starting_structure": "a measured one from the Crystallography Open Database"}, "ground_state": {"method": "r²SCAN+rVV10", "program": "our DFT code", "energy_above_hull_meV_per_atom": 2, "magnetic_order": "none"}, "notes_on_the_results": {"notes": ["As the Fermi level rises through the gap, the defect's charge goes from +1 to −1. (+1/−1) lies 1.02 eV above the valence-band top and 1.18 eV below the conduction-band bottom. It takes more than one electron at once (negative U), and there the charge 0 lies 0.20 eV higher.", "Counting from the valence-band top, the study from r²SCAN+rVV10's energies, in the same gap, has (+1/−1) at 0.90 eV.", "At a charge of +1, it has 1 S at 1.39 Å. At a charge of −1, it has 1 S at 1.38 Å."], "on_the_method": {"known_error": "This sort of defect wasn't checked systematically, but donors' levels deeper than 0.1 eV were 0.3 eV from measured ones on average, and anion vacancies' 0.5 eV."}}, "run_times": {"this_property": ["Our DFT code, r²SCAN single point (32 atoms, 3×3×3 k-mesh): 34 s on 4 vCPUs (AMD EPYC).", "Our DFT code, r²SCAN single point (32 atoms, 54 k-points): 22 s on 16 vCPUs (AMD EPYC).", "Our DFT code, r²SCAN single point with band energies, 3 runs (32 atoms): from 17 s (36 k-points, bands at 4 k-points) to 43 s (3×3×3 k-mesh, bands at 47 k-points) on 16 vCPUs, summing to 85 s.", "Our DFT code, HSE06 single point with band energies (32 atoms, 12 k-points, bands at 2 k-points): 3.9 min on 32 vCPUs (Intel Xeon).", "Our DFT code, r²SCAN DFPT Γ-point phonons, permittivity and Born charges with their ground state (32 atoms, 24 k-points, further k-points of its own for the field's response): 3.7 min on 16 vCPUs (AMD EPYC).", "pydefect, finite-size charge corrections, 17 runs: 2 to 4 s each on 4 vCPUs, summing to 38 s.", "Its runs, timed or not, include those on the perfect crystal, and the semilocal search for the defect's structures."]}}